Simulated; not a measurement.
{"fragment": "H", "formula": "H", "covered_by": "C6H6*, 2 in the cell, or 1.3 a nm²", "abbreviations": {"C6H6": "benzene, C6H6"}, "face": "Ru(0001)", "about": "Part of a network of reactions for the thermal atomic layer deposition of Ru on itself. The slab was cut from the crystal at rev-vdW-DF2's lattice (a = 2.711, c = 4.276 Å), and is 6.4 Å thick, with its lowest 50% of atoms held. In rev-vdW-DF2's tests of this slab with Cl, CO and an adatom, a finer k-mesh than the energies' moved an energy of adsorption by up to 0.01 eV (0.5%), a wider cell (where the site was the same) by 0.01 eV (0.6%), and more held layers by 0.07 eV (3.3%), where the percentages are of those energies' mean size.", "method": "Plane-wave PAW DFT in our DFT code. rev-vdW-DF2 made the structures and vibrations, from starts that learned potentials proposed, and r²SCAN+rVV10, optB88-vdW and RPBE are single points on those structures. optB88-vdW is close kin to rev-vdW-DF2, so their agreement shows little. RPBE has no dispersion, so it binds large fragments too weakly, to the slab and to each other. A star marks what is adsorbed. Energies are electronic, with no zero-point energy unless they say so. PET-MAD ran with D3 dispersion. The slab is Ru100, with its lowest 50 atoms held, in a cell of 1.59 nm² by 22.5 Å, with a dipole correction. Its k-mesh is 2×2 shifted for structures and 3×3 shifted for energies, which are extrapolated from a Gaussian smearing of 0.2 eV. Each energy had a search for lower electronic states. rev-vdW-DF2's also tested for a magnet, and the other methods have spin only where it found one. In a bond or a structure the slab's atoms are marked (s) and the layer's (l), and z is from the slab's highest atom under the layer alone. Atoms count as bonded within 1.22 times the sum of their covalent radii plus 0.1 Å, and hollows of different stacking aren't told apart. Wavenumbers are with the slab held still, so by the reduced mass the stretch of a bond to one of its atoms is too low, by up to about half where that atom is much the lighter. The layer is held still too, so the stretch of a heavy atom's bond to one of its light atoms can be several times too low. The layer's copies are spectators, and whatever the equation names is added to them. Every structure has that same count, which stay whole on the slab but are arranged anew, and its energy is taken against the layer alone, as its own search arranged it, which needn't be the lowest way. What is added can squeeze the spectators into the rest of a small cell, which can cost more than on a wide face at this coverage. Only a metal atom that is added, bare or in a complex, may bond to spectators, and not if one of its ligands is their like. Any other bond to one counts as another species, and so as another step. Whether such a layer would form, or last at a process's temperature, isn't tested here.", "the_layer_alone_in_rev-vdW-DF2": {"copies_by_their_bonds": {"C to 1 Ru (×4)": 1, "C to 1 Ru (×6)": 1}}, "known_errors": ["Against 9 binding energies of H, O and small molecules on Ru, Rh and Ir, derived from measurements, the mean absolute error was 0.33 eV (29% of the mean size) in rev-vdW-DF2, 0.49 (43%) in r²SCAN+rVV10, 0.33 (29%) in optB88-vdW and 0.29 (25%) in RPBE. In rev-vdW-DF2, all of them were too strong. RPBE's error is mostly that of NH₃ and two alkanes, which it binds too weakly or not at all. In rev-vdW-DF2, 7 differences between them of over 0.2 eV (0.61 on average) were 25% off, and 100% had the right sign. So rev-vdW-DF2 missed our pass mark (0.2 eV and 25%, with differences under 50% off and 85% right in sign). Trends between faces are barely tested. No measured case had a halogen, a precursor or a large ligand, or was on Mo or a compound.", "That check is of clean faces. Among spectators only two values were checked, water's binding among O on Ru and CO's barrier to burning among O on Rh (with 0.44 of a layer, against the measured 0.5), and the mean absolute error was 0.18 eV (20% of the mean size) in rev-vdW-DF2, 0.33 (37%) in r²SCAN+rVV10, 0.18 (21%) in optB88-vdW and 0.27 (30%) in RPBE. These are too few for a pass.", "A lower arrangement may exist. A fragment that is no step's reactant has seldom had such a start.", "Of 161 random states and tops on covered faces, a search twice as long from another seed found one lower by over 0.1 eV for 29 (18%), by 1.12 eV at most, and only a higher one for 25. It found one for 1 of the 2 that had none.", "In 14 random cases with no spin in the narrower cells, VASP's r²SCAN+rVV10 gave the saddles' heights over their two ends within 0.008 eV of this program's on average (1.0% of their mean size), and 0.04 eV at worst."], "search": "The learned potential PET-MAD relaxed 56 starts, and then 32 changes to the lowest. Another learned potential relaxed the lowest again. DFT relaxed 4 of the proposed structures.", "reaction": "0.5 H2(g) → H*", "its_energy_eV": {"covered": {"rev-vdW-DF2": -0.63, "r²SCAN+rVV10": -0.74, "optB88-vdW": -0.53, "RPBE": -0.43, "range": "0.31 eV, 53% of their mean size (0.21 eV without RPBE)", "signs": "agree"}, "clean": {"rev-vdW-DF2": -0.62, "r²SCAN+rVV10": -0.73, "optB88-vdW": -0.56, "RPBE": -0.47}}, "rise_from_the_clean_face_eV": {"rev-vdW-DF2": -0.01, "r²SCAN+rVV10": -0.01, "optB88-vdW": 0.02, "RPBE": 0.04, "range": "0.05 eV, of values near zero (0.03 eV without RPBE)", "signs": "too near zero to tell"}, "in_rev-vdW-DF2": {"bonded": "H to 3 Ru", "bonded_on_the_clean_face": "H to 3 Ru", "bonds_to_the_slab_Å": {"H1–Ru(s)": [1.89, 1.91, 1.92]}, "bader_charge_e": -0.27, "work_function_eV": {"the_layer_alone": 4.13, "with_it": 4.09}, "wavenumbers_cm-1": "771 789 1101", "to_the_nearest_spectators_Å": ["H1–H(l) 3.67", "H1–H(l) 4.78"], "structure_Å": "H1 0.00 0.00 1.00; Ru(s) 0.02 -1.58 -0.08; Ru(s) -1.36 0.79 -0.08; Ru(s) 1.34 0.77 -0.09; H(l) 3.33 0.32 2.51; H(l) -2.65 3.75 2.31"}, "notes": ["Some of the clean face's values are from a cell of another width."], "run_times": ["a search for a fragment's layers with the learned potential PET-MAD (160 atoms): 1,648 s on 16 vCPUs (AMD EPYC).", "anneals by molecular dynamics, and relaxations with a learned potential, and not DFT (124 atoms): 143 s on one shared H100.", "relaxations with a learned potential, and not DFT, 2 runs (124 to 125 atoms): 1 to 2 s each on one shared H100.", "rev-vdW-DF2 relaxation of a slab in our DFT code, 8 runs (124 to 125 atoms): 180 to 1,351 s each on 16 vCPUs (AMD EPYC, Intel Xeon).", "rev-vdW-DF2 single point on a slab in our DFT code, with a search for lower electronic states, 4 runs (124 to 125 atoms): 125 to 804 s each on 16 vCPUs (AMD EPYC, Intel Xeon).", "a search for a fragment's poses with the learned potential PET-MAD (101 atoms): 45 s on 16 vCPUs (AMD EPYC).", "a search for a fragment's poses among spectators with the learned potential PET-MAD (125 atoms): 274 s on 16 vCPUs (AMD EPYC).", "r²SCAN+rVV10 single point on a slab in our DFT code, with a search for lower electronic states, 2 runs (124 to 125 atoms): 417 to 618 s each on 16 vCPUs (Intel Xeon).", "optB88-vdW single point on a slab in our DFT code, with a search for lower electronic states, 2 runs (124 to 125 atoms): 124 to 229 s each on 16 vCPUs (AMD EPYC, Intel Xeon).", "RPBE single point on a slab in our DFT code, with a search for lower electronic states, 2 runs (124 to 125 atoms): 80 to 104 s each on 16 vCPUs (AMD EPYC, Intel Xeon).", "rev-vdW-DF2 force constants of an adsorbate by finite differences in our DFT code (125 atoms): 395 s on 16 vCPUs (Intel Xeon)."]}